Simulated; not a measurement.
{"material": "amorphous In₂O₃", "defect": "Ta in place of In", "method": "These results are calculated by density functional theory, in the hybrid HSE06 unless a key names another functional. The film is modelled by 6 periodic cells, with no surface, which were chosen from 8 for a low energy and a wide gap. First the learned potential PET-MAD-S 1.6 quenched them from the melt at about 60 K/ps, with springs to keep hot anions from pairing. r²SCAN then aged each by keeping whichever of over 100 local disturbances lowered it, and r²SCAN+rVV10 relaxed it to zero stress. Plain r²SCAN then relaxed its atoms once more. Each site is a random In atom of a cell. The film only relaxes about the defect, and isn't melted or annealed with it, so an impurity that was there during growth may be bonded otherwise. Our plane-wave PAW DFT code relaxed each charge at fixed volume and spin, first in r²SCAN (500 eV) from distorted starts and from the neighbouring charges' structures, and then in HSE06 (450 eV) from the best of those, at the k-point (¼, ¼, ¼), with Γ too for the band edges. Spin–orbit coupling and zero-point motion are left out. Charged cells have Kumagai and Oba's correction, and vertical levels that of Gake et al., both in our own code, with the film's dielectric constants from perturbation theory in r²SCAN, at Γ in one to three of its cells.", "known_error": "In our tests, mostly on vacancies, H and main-group guests in oxides and nitrides, a site's thermodynamic level in HSE06 moved by 0.05 eV in VASP at the same structures (root mean square), by 0.2 in a cell four times as large, and by 0.2 with 60% more starts, which moved a mean of six sites by 0.1. Most hardly moved, and a few by 1 eV or more. Those starts moved HSE06's vertical levels by 0.4 eV, and formation energies in both HSE06 and r²SCAN by 0.2, apart from two sites in Si₃N₄. Where we compared them, HSE06's gaps of such cells lay from about 1.5 eV under measured ones (SiO₂ and AlN) to about 1 over (Nb₂O₅), so whether a level near an edge is in a real film's gap isn't settled.", "check_against_measurements": "In HSE06, eleven vertical levels in amorphous oxides were 0.9 eV from measured absorption, photoemission and detrapping energies (root mean square), which misses our bar of 0.6, though an absorption also has the attraction that these leave out. The error in a change was 1.2 eV, against 2.1 for predicting none. HSE06's thermodynamic levels in two silicate glasses failed against redox potentials in melts: under 80% of pairs were in order, and changes were worse than predicting none. A melt compensates each charge and these cells don't, and the errors follow the defect's charge, by about 1 eV for each unit.", "definitions": "A level is the Fermi level at which two relaxed charges are equal in energy, whatever barrier lies between them. A vertical level keeps the atoms of its first charge, and has no attraction between electron and hole. Each method's edges are its own highest filled and lowest empty levels of the same cell with nothing added. They can be tail states, and they and the film's own traps can lie on the miscoordinated atoms that a fast quench leaves. U is the level at which a charge gains an electron less that at which it loses one. It is given only at sites where every carrier is on or beside the defect, and the spin on the Ta changes in both steps with no bond between anions made or broken, so its mean needn't be the difference of the mean levels. A carrier counts as spread if under about half of it lies in a sphere of 15 atoms' volume. So small a cell can't hold a shallow, hydrogen-like state. A state with no unpaired electron is spin-restricted. Each method has its own state of each charge, which is the lowest that it found, except that one with a spread carrier has to be 0.7 eV lower to count, and one with a carrier trapped elsewhere 0.5 eV. Charges that weren't tried can be lower, as the film itself can trap further carriers. A bond is any contact within 0.45 Å of the covalent radii's sum that no third atom bridges at over 80°. Formation energies have the Fermi level at the method's own valence edge, and exchange atoms with bcc Ta and tetragonal In. They leave out what the glass itself gained, where undoing the defect shows a gain. If the Ta held all the change, its formal valence would be the charge plus 3. An atom's spin or share is that in its Voronoi cell.", "charges_tried": ["+2", "+1", "0", "−1"], "site": "3 of 6", "place_angstrom": [2.51, 0.36, 5.22], "bonds_of_the_In_that_was_there_in_r2scan": "O at 2.12, O at 2.16, O at 2.18, O at 2.20, O at 2.23, O at 2.41 Å", "the_host_cells_atoms_by_number_of_bonds_in_r2scan": {"In": {"5": 12, "6": 27, "7": 3}, "O": {"3": 9, "4": 54}}, "structure_before_relaxing_made_from_the_r2scan_host": {"lattice_angstrom": [[11.157, -0.24, 0.018], [-0.244, 11.034, -0.193], [0.017, -0.194, 11.084]], "positions_angstrom": {"In1": [0.47, 8.95, 3.51], "In2": [3.55, 8.64, 10.26], "In3": [1.09, 5.48, 7.4], "In4": [9.21, 4.5, 9.95], "In5": [7.95, 6.46, 6.85], "In6": [1.01, 10.67, 9.83], "In7": [0.74, 6.39, 1.38], "In8": [0.86, 4.03, 4.41], "In9": [8.56, 1.21, 9.35], "In10": [11.67, 1.39, 7.48], "In11": [6.11, 6.5, 10.21], "In12": [6.25, 3.25, 8.93], "In13": [3.61, 3.58, 2.26], "In14": [5.99, 6.28, 3.59], "In15": [4.14, 3.35, 5.49], "In16": [9.55, 10.64, 0.84], "In17": [5.46, 0.88, 3.47], "In18": [9.49, 3.65, 6.98], "In19": [9.84, 6.18, 4.03], "In20": [6.58, 3.97, 1.04], "In21": [7.52, 0.49, 6.23], "In22": [6.46, 9.7, 0.56], "In23": [8.75, 7.3, 1.02], "In24": [5.17, 8.95, 5.55], "In25": [7.95, 8.87, 3.91], "In26": [1.12, 2.9, 10.88], "In27": [4.37, 0.89, 0.36], "In28": [7.74, 9.24, 8.67], "In29": [1.61, 0.7, 2.09], "In30": [5.0, 0.0, 8.32], "In31": [10.63, 7.41, 9.22], "In32": [3.22, 5.49, 10.63], "In33": [4.6, 6.03, 7.37], "In34": [2.7, 6.57, 4.72], "In35": [7.37, 3.56, 4.64], "In36": [2.17, 9.01, 7.15], "In37": [3.51, 8.71, 2.14], "In38": [9.76, 3.06, 2.04], "In39": [10.11, 0.87, 4.12], "In40": [3.2, 2.87, 8.47], "In41": [10.21, 9.56, 6.38], "O42": [4.48, 7.74, 3.77], "O43": [10.48, 7.41, 2.28], "O44": [2.34, 7.29, 11.41], "O45": [11.59, 2.15, 3.17], "O46": [0.45, 10.48, 7.79], "O47": [2.77, 2.06, 6.6], "O48": [2.87, 4.49, 3.97], "O49": [7.67, 5.64, 0.16], "O50": [9.03, -0.25, 7.83], "O51": [0.63, 6.06, 5.23], "O52": [3.76, 10.48, 6.22], "O53": [8.0, 10.67, 10.46], "O54": [8.98, 1.17, 2.35], "O55": [1.64, 1.67, 9.26], "O56": [5.71, 4.85, 5.12], "O57": [0.26, 1.12, 0.41], "O58": [8.79, 10.46, 4.99], "O59": [6.82, 1.4, 8.03], "O60": [1.27, 7.44, 8.21], "O61": [9.19, 7.98, 7.71], "O62": [7.86, 4.43, 8.14], "O63": [9.8, 8.12, 4.79], "O64": [3.57, 1.82, 3.9], "O65": [5.04, 8.04, 0.63], "O66": [2.92, 9.96, 8.8], "O67": [5.2, 10.19, 10.09], "O68": [8.83, 2.22, 5.49], "O69": [5.4, 2.26, 1.7], "O70": [1.91, 7.46, 2.98], "O71": [3.68, 7.68, 6.34], "O72": [5.12, 5.07, 2.12], "O73": [2.73, 2.16, 1.0], "O74": [2.94, 5.16, 6.44], "O75": [2.05, 4.72, 1.01], "O76": [7.92, 3.87, 2.69], "O77": [4.59, 1.72, 9.54], "O78": [6.85, 7.59, 5.31], "O79": [4.83, 3.87, 7.57], "O80": [2.47, 10.46, 0.33], "O81": [7.9, 6.83, 2.96], "O82": [4.1, 6.83, 9.28], "O83": [-0.35, 10.62, 2.59], "O84": [10.3, 5.34, 8.24], "O85": [6.23, 9.78, 7.26], "O86": [6.24, 10.34, 4.36], "O87": [10.07, 2.36, 8.57], "O88": [10.81, 4.73, 2.88], "O89": [7.68, 2.82, 10.48], "O90": [2.0, 4.4, 9.26], "O91": [10.4, 3.61, 0.18], "O92": [8.73, 5.08, 5.48], "O93": [10.6, 9.11, 10.46], "O94": [0.36, 3.59, 6.43], "O95": [6.38, 6.82, 8.09], "O96": [7.57, 8.02, 10.38], "O97": [6.04, 2.02, 5.14], "O98": [8.12, 9.28, 1.8], "O99": [5.14, -0.52, 1.96], "O100": [1.11, 9.32, 5.44], "O101": [5.18, 4.52, 10.42], "O102": [0.42, 0.77, 5.58], "O103": [10.32, 6.18, 10.9], "O104": [2.32, 10.29, 3.16], "Ta105": [2.51, 0.36, 5.22]}}, "gap_in_hse06_ev": 2.2, "gap_in_r2scan_ev": 1.2, "levels": [{"charges": "+2/+1", "above_valence_edge_in_hse06_ev": null, "below_conduction_edge_in_hse06_ev": null, "notes_on_hse06": ["Here there is no value, as a carrier is spread over the cell at charge +1."]}, {"charges": "+1/0", "above_valence_edge_in_hse06_ev": null, "below_conduction_edge_in_hse06_ev": null, "notes_on_hse06": ["Here there is no value, as a carrier is spread over the cell at charge +1 and 0."]}, {"charges": "0/−1", "above_valence_edge_in_hse06_ev": null, "below_conduction_edge_in_hse06_ev": null, "notes_on_hse06": ["Here there is no value, as a carrier is spread over the cell at charge 0 and −1."]}], "states_in_hse06": [{"charge": "+2", "unpaired_electrons": 0, "lowest_of_the_charges_tried_at_fermi_levels": "throughout the gap", "formation_energy_in_r2scan_ev": -7.82, "correction_included_in_hse06_ev": 0.53, "bonds_of_the_added_Ta": "O at 1.93, O at 1.94, O at 1.98, O at 2.01, O at 2.08, O at 2.09 Å", "unpaired_electrons_tried_in_either_method": [0], "starts": {"HSE06": 1, "r²SCAN": 7}, "largest_force_ev_per_angstrom": 0.008, "relaxed_positions_of_atoms_that_moved_over_0.15_angstrom": {"In2": [3.41, 8.67, 10.37], "In11": [5.98, 6.44, 10.31], "In13": [3.63, 3.83, 2.05], "In17": [5.59, 0.97, 3.52], "In24": [5.27, 8.93, 5.66], "In28": [7.6, 9.08, 8.77], "In31": [10.76, 7.32, 9.34], "In32": [3.03, 5.54, 10.42], "In37": [3.66, 8.93, 2.35], "In41": [9.95, 9.4, 6.61], "O44": [1.86, 7.24, 10.91], "O46": [0.4, 10.46, 7.61], "O50": [8.81, -0.42, 7.85], "O51": [0.74, 6.08, 5.12], "O52": [3.79, 10.65, 6.18], "O58": [8.94, 10.49, 5.04], "O60": [1.11, 7.41, 7.96], "O61": [9.12, 7.84, 7.88], "O63": [9.99, 8.15, 4.9], "O64": [3.69, 1.72, 4.2], "O65": [4.79, 8.11, 0.74], "O67": [5.1, 10.24, 10.23], "O70": [2.03, 7.63, 2.87], "O72": [5.23, 5.16, 2.11], "O78": [6.98, 7.65, 5.4], "O84": [10.37, 5.2, 8.32], "O85": [6.01, 9.57, 7.51], "O86": [6.32, 10.38, 4.51], "O87": [10.04, 2.11, 8.4], "O90": [1.96, 4.33, 9.11], "O95": [6.37, 6.68, 8.17], "O96": [7.38, 7.98, 10.53], "O97": [6.17, 2.1, 5.13], "O99": [5.23, -0.43, 2.09], "O100": [1.65, 9.49, 5.22], "O102": [0.8, 0.85, 5.37], "O103": [10.18, 6.18, 10.96], "O104": [2.47, 10.61, 3.2], "Ta105": [2.67, 0.37, 5.24]}}, {"charge": "+1", "unpaired_electrons": 1, "carriers": "some spread over the cell", "bonds_of_the_added_Ta": "O at 1.93, O at 1.94, O at 1.97, O at 2.01, O at 2.08, O at 2.09 Å", "atoms_with_most_spin": [{"atom": "In37", "spin": 0.02, "from_the_added_atom_angstrom": 3.9, "bonds": "O at 2.11, O at 2.15, O at 2.15, O at 2.18, O at 2.22 Å"}], "unpaired_electrons_tried_in_either_method": [1], "starts": {"HSE06": 2, "r²SCAN": 8}, "largest_force_ev_per_angstrom": 0.007, "relaxed_positions_of_atoms_that_moved_over_0.15_angstrom": {"In2": [3.4, 8.67, 10.36], "In11": [5.97, 6.45, 10.32], "In13": [3.63, 3.84, 2.04], "In17": [5.6, 0.98, 3.51], "In28": [7.6, 9.07, 8.77], "In31": [10.77, 7.32, 9.35], "In32": [3.02, 5.54, 10.41], "In37": [3.66, 8.93, 2.35], "In41": [9.95, 9.39, 6.62], "O44": [1.85, 7.24, 10.89], "O46": [0.4, 10.46, 7.61], "O50": [8.8, -0.43, 7.86], "O51": [0.74, 6.08, 5.12], "O52": [3.79, 10.65, 6.18], "O58": [8.94, 10.5, 5.04], "O60": [1.11, 7.42, 7.95], "O61": [9.13, 7.84, 7.89], "O63": [9.99, 8.15, 4.9], "O64": [3.68, 1.71, 4.19], "O65": [4.8, 8.11, 0.73], "O67": [5.1, 10.24, 10.23], "O70": [2.03, 7.63, 2.87], "O72": [5.23, 5.17, 2.11], "O78": [6.99, 7.65, 5.4], "O84": [10.37, 5.2, 8.32], "O85": [6.01, 9.57, 7.51], "O86": [6.32, 10.39, 4.51], "O87": [10.04, 2.1, 8.4], "O90": [1.95, 4.33, 9.11], "O95": [6.38, 6.68, 8.18], "O96": [7.38, 7.98, 10.54], "O97": [6.16, 2.12, 5.14], "O99": [5.23, -0.43, 2.08], "O100": [1.65, 9.49, 5.22], "O102": [0.8, 0.85, 5.36], "O103": [10.18, 6.18, 10.97], "O104": [2.46, 10.61, 3.2], "Ta105": [2.67, 0.37, 5.23]}}, {"charge": "0", "unpaired_electrons": 0, "carriers": "some spread over the cell", "bonds_of_the_added_Ta": "O at 1.93, O at 1.94, O at 1.97, O at 2.01, O at 2.08, O at 2.10 Å", "unpaired_electrons_tried_in_either_method": [0, 2], "starts": {"HSE06": 2, "r²SCAN": 10}, "largest_force_ev_per_angstrom": 0.007, "relaxed_positions_of_atoms_that_moved_over_0.15_angstrom": {"In2": [3.4, 8.67, 10.36], "In11": [5.97, 6.45, 10.32], "In13": [3.63, 3.84, 2.03], "In17": [5.61, 0.98, 3.51], "In28": [7.59, 9.07, 8.76], "In31": [10.78, 7.31, 9.35], "In32": [3.02, 5.54, 10.4], "In37": [3.65, 8.93, 2.34], "In41": [9.95, 9.39, 6.62], "O44": [1.83, 7.24, 10.88], "O46": [0.4, 10.46, 7.61], "O50": [8.81, -0.43, 7.86], "O51": [0.74, 6.08, 5.11], "O52": [3.79, 10.65, 6.17], "O58": [8.94, 10.5, 5.05], "O60": [1.1, 7.42, 7.94], "O61": [9.13, 7.84, 7.9], "O63": [10.0, 8.15, 4.9], "O64": [3.68, 1.69, 4.18], "O65": [4.8, 8.1, 0.72], "O67": [5.1, 10.23, 10.22], "O70": [2.03, 7.62, 2.86], "O72": [5.24, 5.17, 2.11], "O78": [6.99, 7.66, 5.4], "O84": [10.37, 5.19, 8.31], "O85": [6.01, 9.58, 7.49], "O86": [6.33, 10.4, 4.5], "O87": [10.04, 2.1, 8.4], "O90": [1.94, 4.32, 9.1], "O95": [6.38, 6.7, 8.19], "O96": [7.38, 7.98, 10.54], "O97": [6.14, 2.13, 5.14], "O99": [5.22, -0.43, 2.08], "O100": [1.65, 9.48, 5.22], "O102": [0.8, 0.85, 5.35], "O103": [10.18, 6.18, 10.97], "O104": [2.44, 10.59, 3.19], "Ta105": [2.67, 0.37, 5.23]}}, {"charge": "−1", "unpaired_electrons": 1, "carriers": "some spread over the cell", "bonds_of_the_added_Ta": "O at 1.93, O at 1.94, O at 1.96, O at 2.01, O at 2.07, O at 2.09 Å", "atoms_with_most_spin": [{"atom": "In13", "spin": 0.03, "from_the_added_atom_angstrom": 4.8, "bonds": "O at 2.08, O at 2.08, O at 2.12, O at 2.19, O at 2.31 Å"}], "unpaired_electrons_tried_in_either_method": [1, 3], "starts": {"HSE06": 2, "r²SCAN": 11}, "largest_force_ev_per_angstrom": 0.015, "relaxed_positions_of_atoms_that_moved_over_0.15_angstrom": {"In2": [3.4, 8.66, 10.35], "In11": [5.96, 6.45, 10.33], "In13": [3.63, 3.85, 2.03], "In17": [5.62, 0.99, 3.51], "In28": [7.59, 9.07, 8.77], "In31": [10.78, 7.31, 9.35], "In32": [3.01, 5.53, 10.39], "In37": [3.65, 8.94, 2.34], "In41": [9.95, 9.39, 6.62], "O44": [1.83, 7.24, 10.87], "O46": [0.41, 10.45, 7.61], "O50": [8.8, -0.42, 7.87], "O51": [0.74, 6.09, 5.11], "O52": [3.79, 10.66, 6.17], "O58": [8.94, 10.5, 5.05], "O60": [1.11, 7.41, 7.94], "O61": [9.13, 7.84, 7.91], "O63": [10.0, 8.15, 4.89], "O64": [3.69, 1.69, 4.18], "O65": [4.79, 8.1, 0.72], "O67": [5.09, 10.23, 10.23], "O70": [2.02, 7.63, 2.85], "O72": [5.24, 5.18, 2.1], "O78": [6.99, 7.67, 5.41], "O84": [10.37, 5.19, 8.31], "O85": [5.99, 9.56, 7.51], "O86": [6.32, 10.42, 4.51], "O87": [10.04, 2.11, 8.39], "O90": [1.93, 4.34, 9.07], "O95": [6.38, 6.68, 8.2], "O96": [7.38, 7.98, 10.55], "O97": [6.15, 2.15, 5.14], "O99": [5.22, -0.43, 2.08], "O100": [1.67, 9.49, 5.22], "O102": [0.81, 0.86, 5.34], "O103": [10.18, 6.17, 10.96], "O104": [2.44, 10.6, 3.19], "Ta105": [2.68, 0.37, 5.23]}}]}